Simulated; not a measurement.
{"formula": "BaSrAg2Se2F2", "space_group": "P4mm", "property": "elastic stiffness", "method": {"name": "r²SCAN, from the stresses under strains of about 1% with the atoms relaxed, at 0 K", "program": "dft", "known_error": "In our tests of r²SCAN on semiconductors and insulators without moments, the bulk modulus was typically 6% from the measured one (167 crystals), and the shear modulus 4%, mostly too high (57)."}, "notes": ["The constants are the independent ones, in Voigt's notation, with x along a and y in the plane of a and b.", "The first three moduli are a polycrystal's, as Hill's means of Reuss's and Voigt's bounds, and they give the sound speeds and the Debye temperature. The hydrostatic bulk modulus is a single crystal's, in the limit of zero pressure. The minimum conductivity is Cahill's estimate of what vibrations alone would carry in the same solid fully disordered, at high temperature, and isn't the crystal's.", "An elastically stable crystal can still have unstable vibrations.", "The remaining notes are on the crystal's structure and ground state.", "r²SCAN puts Cu's and Ag's filled d levels too high, so such a compound's gap is typically 0.6 to 1.1 eV too narrow, and can close."], "structure": {"cell": {"a": 4.256, "c": 9.424}, "sites": [["Ag", "2c", 0.5, 0, 0], ["Ba", "1a", 0, 0, 0.3513], ["Sr", "1b", 0.5, 0.5, 0.6582], ["Se", "1a", 0, 0, 0.8124], ["Se", "1b", 0.5, 0.5, 0.1905], ["F", "2c", 0.5, 0, 0.5182]], "relaxed_in": "r²SCAN", "starting_structure": "a calculated one from the Open Quantum Materials Database"}, "values": {"bulk_modulus_GPa": 55.6, "shear_modulus_GPa": 25.8, "young_modulus_GPa": 67.0, "poisson_ratio": 0.3, "elastically_stable": true, "elastic_constants_GPa": {"C11": 103, "C12": 31.0, "C13": 42.9, "C33": 66.8, "C44": 30.0, "C66": 22.6}, "density_g_per_cm3": 6.19, "hydrostatic_bulk_modulus_GPa": 54.9, "bulk_modulus_bounds_GPa": [54.9, 56.2], "shear_modulus_bounds_GPa": [24.7, 26.9], "universal_anisotropy_index": 0.48, "bulk_over_shear_modulus": 2.16, "young_moduli_along_x_y_z_GPa": [75.2, 75.2, 39.3], "linear_compressibilities_along_x_y_z_per_TPa": [4.54, 4.54, 9.14], "longitudinal_sound_speed_km_per_s": 3.81, "transverse_sound_speed_km_per_s": 2.04, "mean_sound_speed_km_per_s": 2.28, "debye_temperature_K": 245, "minimum_lattice_thermal_conductivity_W_per_m_K": 0.57}, "ground_state": {"method": "r²SCAN", "program": "dft", "energy_above_hull_meV_per_atom": 7, "magnetic_order": "none"}, "run_times": {"this_property": ["r²SCAN relaxation in a fixed cell for the elastic constants, 5 runs (8 atoms, 100 k-points): from 23 s (3 steps) to 38 s (4 steps) on 4 vCPUs (AMD EPYC), summing to 2.8 min."]}}